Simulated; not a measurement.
{"formula": "CrP4", "space_group": "C2/c", "property": "sound speeds, the Debye temperature, and rough estimates of the thermal conductivity", "method": {"name": "Christoffel's equation for sound, starting from the crystal as relaxed in optB88-vdW", "program": "VASP 6.6.1", "run_in": "optB88-vdW", "by_quantity": ["Debye temperature, longitudinal speed of sound, transverse speed of sound: optB88-vdW, from the elastic constants"], "in_general": "The elastic constants, from strained cells in the ground state's own method, give the speeds and the Debye temperature. Cahill's model gives the conductivity of a glass, and Slack's formula a rough one for the crystal, with no scattering calculated and the anharmonicity guessed from Poisson's ratio. In our test on 51 measured crystals, with r²SCAN's elastic constants, Slack's was typically off by a factor of 2.6, either way. The ground state's own program gives the stresses. Our own scripts fit the elastic constants to them, and apply the published formulas."}, "values": {"longitudinal_sound_speed_of_a_polycrystal_in_km/s": 8.12, "shear_sound_speed_of_a_polycrystal_in_km/s": 5.06, "Debye_mean_of_the_sound_speeds_in_km/s": 5.5, "highest_sound_speed_in_any_direction_in_km/s": 9.3, "lowest_sound_speed_in_any_direction_in_km/s": 4.05, "acoustic_impedance_of_a_polycrystal_in_MRayl": 31.1, "Debye_temperature_from_the_elastic_constants_in_K": 660, "least_lattice_thermal_conductivity_at_300_K_by_Cahill's_model_in_W/(m_K)": 1.28, "lattice_thermal_conductivity_at_300_K_by_Slack's_formula_in_W/(m_K)": null}, "structure": {"cell": {"a": 5.227, "b": 10.793, "c": 5.764, "beta": 110.51}, "sites": [["Cr", "4e", 0, 0.0607, 0.25], ["P", "8f", 0.2266, 0.2807, 0.8093], ["P", "8f", 0.2279, 0.4118, 0.3238]], "relaxed_in": "optB88-vdW", "starting_structure": "a calculated one from the Materials Project"}, "notes_on_the_results": {"notes": ["Sound, from the elastic constants by VASP's optB88-vdW: in a polycrystal 8.12 km/s lengthwise and 5.06 in shear, from a bulk modulus of 122 GPa, a shear modulus of 98.2 GPa and a density of 3.84 g/cm³. Its acoustic impedance is 31.1 MRayl.", "The three waves' speeds in km/s are 8.87, 6.17 and 4.61 along a; 8.51, 6.17 and 4.05 along b; 7.40, 5.01 and 4.33 along c. Over all directions they range from 4.05 to 9.30.", "Debye temperature: 660 K, from a mean speed of 5.50 km/s, which is over the single crystal's directions and weights the slowest waves most.", "Cahill's model gives 1.28 W/(m K) at 300 K for the conductivity that its lattice would have as a glass, which is roughly the least that it could have.", "In optB88-vdW it is a metal, whose electrons carry and scatter heat, so Slack's estimate is left out."]}, "run_times": {"this_calculation": ["The learned potential PET-OMat, finite-difference Hessian to precondition DFT's relaxation, 8 runs (10 atoms): 12 to 16 s each on 4 vCPUs (AMD EPYC), summing to 1.9 min.", "VASP, optB88-vdW relaxation in a fixed cell for the elastic constants, 8 runs (10 atoms, 1,210 k-points): from 11 min (3 steps) to 32 min (5 steps) on 16 vCPUs, summing to 2.5 h.", "Together these used 41 vCPU-hours."]}}